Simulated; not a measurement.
{"formula": "Ca3Ni2Zn2As4", "space_group": "P-3m1", "property": "Bader charges", "method": {"name": "r²SCAN, with Bader's analysis of the density", "program": "our DFT code", "known_error": "In our tests on over 100 crystals, our DFT code's and VASP's mean charges of an element differed by 0.01 e in the median, and by about 0.3 e at most, in perchlorates, where our DFT code's match a calculation with all the electrons."}, "notes": ["Sites are numbered by element in the order of the structure's list, and are given only where an element's atoms differ by 0.05 e or more.", "A Bader charge is not an oxidation state: in a salt it's usually smaller, and in an alloy it also counts how the atoms share the space.", "Our own script averages the atoms' charges, and gives any maximum of the density on a bond between two like atoms of a non-metal or metalloid to those atoms.", "Electrons between the atoms, as in an electride, count as an atom's unless the density has a maximum there."], "caution": "The crystal's structure or ground state is in some doubt; see the notes after the results.", "structure": {"cell": {"a": 4.053, "c": 15.365}, "sites": [["Ca", "1a", 0, 0, 0], ["Ca", "2c", 0, 0, 0.2691], ["Ni", "2d", "1/3", "2/3", 0.1351], ["Zn", "2d", "1/3", "2/3", 0.5588], ["As", "2d", "1/3", "2/3", 0.3893], ["As", "2d", "1/3", "2/3", 0.8649]], "relaxed_in": "r²SCAN", "starting_structure": "a calculated one from the Alexandria database"}, "values": {"mean_charges_e": {"Ca": 1.43, "Ni": -0.3, "Zn": 0.56, "As": -1.2}, "charges_of_unlike_sites_e": {"As1": -1.27, "As2": -1.13}, "mean_basin_volumes_Å3": {"Ca": 13.7, "Ni": 17.7, "Zn": 14.6, "As": 28.2}}, "ground_state": {"method": "r²SCAN", "program": "our DFT code", "energy_above_hull_meV_per_atom": 45, "magnetic_order": "ferromagnetic", "kind_of_order_is_decided_in_this_method": false}, "notes_on_the_results": {"notes": ["The remaining notes are on the crystal's structure and ground state.", "The magnetic order is undecided, since the lowest states are too close to rank with confidence. DFT often gives a metal weak moments that the real one lacks, so this one's may not be real."]}, "run_times": {"this_property": ["Our DFT code, r²SCAN single point with Bader charges (11 atoms, 576 k-points, spin-polarised): 50 s on 16 vCPUs (AMD EPYC)."]}}